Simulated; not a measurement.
{"material": "amorphous La₂O₃", "defect": "interstitial H", "method": "These results are calculated by density functional theory, in the hybrid HSE06 unless a key names another functional. The film is modelled by 6 periodic cells, with no surface, which were chosen from 9 for a low energy and a wide gap. First the learned potential PET-MAD-S 1.6 quenched them from the melt at about 400 K/ps, with springs to keep hot anions from pairing. r²SCAN then aged each by keeping whichever of over 100 local disturbances lowered it, and r²SCAN+rVV10 relaxed it to zero stress. Plain r²SCAN then relaxed its atoms once more. Each site is a random hollow of a cell. The film only relaxes about the defect, and isn't melted or annealed with it, so an impurity that was there during growth may be bonded otherwise. The search can move the defect by a bond or more, and to another place at each charge. Our plane-wave PAW DFT code relaxed each charge at fixed volume and spin, first in r²SCAN (500 eV) from distorted starts and from the neighbouring charges' structures, and then in HSE06 (450 eV) from the best of those, at Γ. Spin–orbit coupling and zero-point motion are left out. Charged cells have Kumagai and Oba's correction, and vertical levels that of Gake et al., both in our own code, with the film's dielectric constants from perturbation theory in r²SCAN, at Γ in one to three of its cells.", "known_error": "In our tests, mostly on vacancies, H and main-group guests in oxides and nitrides, a site's thermodynamic level in HSE06 moved by 0.05 eV in VASP at the same structures (root mean square), by 0.2 in a cell four times as large, and by 0.2 with 60% more starts, which moved a mean of six sites by 0.1. Most hardly moved, and a few by 1 eV or more. Those starts moved HSE06's vertical levels by 0.4 eV, and formation energies in both HSE06 and r²SCAN by 0.2, apart from two sites in Si₃N₄. Where we compared them, HSE06's gaps of such cells lay from about 1.5 eV under measured ones (SiO₂ and AlN) to about 1 over (Nb₂O₅), so whether a level near an edge is in a real film's gap isn't settled.", "check_against_measurements": "In HSE06, eleven vertical levels in amorphous oxides were 0.9 eV from measured absorption, photoemission and detrapping energies (root mean square), which misses our bar of 0.6, though an absorption also has the attraction that these leave out. The error in a change was 1.2 eV, against 2.1 for predicting none. HSE06's thermodynamic levels in two silicate glasses failed against redox potentials in melts: under 80% of pairs were in order, and changes were worse than predicting none. A melt compensates each charge and these cells don't, and the errors follow the defect's charge, by about 1 eV for each unit.", "definitions": "A level is the Fermi level at which two relaxed charges are equal in energy, whatever barrier lies between them. A vertical level keeps the atoms of its first charge, and has no attraction between electron and hole. Each method's edges are its own highest filled and lowest empty levels of the same cell with nothing added. They can be tail states, and they and the film's own traps can lie on the miscoordinated atoms that a fast quench leaves. U is the level at which a charge gains an electron less that at which it loses one. It is given only at sites where every carrier is on or beside the defect, so its mean needn't be the difference of the mean levels. A carrier counts as spread if under about half of it lies in a sphere of 15 atoms' volume. So small a cell can't hold a shallow, hydrogen-like state. A state with no unpaired electron is spin-restricted. Each method has its own state of each charge, which is the lowest that it found, except that one with a spread carrier has to be 0.7 eV lower to count, and one with a carrier trapped elsewhere 0.5 eV. Charges that weren't tried can be lower, as the film itself can trap further carriers. A bond is any contact within 0.45 Å of the covalent radii's sum that no third atom bridges at over 80°. Formation energies have the Fermi level at the method's own valence edge, and exchange atoms with H₂ molecules. They leave out what the glass itself gained, where undoing the defect shows a gain. An atom's spin or share is that in its Voronoi cell.", "charges_tried": ["+1", "0", "−1"], "site": "12 of 12", "place_angstrom": [1.68, 0.04, 8.42], "the_host_cells_atoms_by_number_of_bonds_in_r2scan": {"La": {"5": 3, "6": 23, "7": 14, "8": 2}, "O": {"3": 3, "4": 44, "5": 16}}, "structure_before_relaxing_made_from_the_r2scan_host": {"lattice_angstrom": [[11.763, 0.133, 0.508], [0.148, 12.619, -0.641], [0.507, -0.644, 12.442]], "positions_angstrom": {"La1": [4.9, 6.65, 0.11], "La2": [3.25, 6.05, 3.95], "La3": [11.26, 0.66, 9.32], "La4": [10.27, 8.8, 2.62], "La5": [2.39, 3.33, 6.77], "La6": [8.41, 4.09, 10.87], "La7": [2.24, -0.14, 11.68], "La8": [8.56, 5.63, 2.0], "La9": [11.44, 1.19, 5.77], "La10": [11.15, 10.33, 11.17], "La11": [7.39, 9.09, 0.15], "La12": [10.57, 4.49, 8.13], "La13": [5.77, 4.69, 7.75], "La14": [5.37, 11.52, 13.13], "La15": [9.02, 0.75, 11.76], "La16": [5.88, 3.0, 1.33], "La17": [10.83, 2.67, 1.48], "La18": [8.22, 11.24, 5.18], "La19": [4.63, 0.29, 8.05], "La20": [3.09, 0.0, 4.68], "La21": [10.42, 10.08, 7.62], "La22": [5.29, 2.91, 4.64], "La23": [7.67, 7.21, 9.2], "La24": [2.41, 2.78, 2.23], "La25": [2.46, 9.59, 0.31], "La26": [1.73, 9.49, 4.25], "La27": [8.2, 12.56, 1.99], "La28": [4.46, 2.84, 10.71], "La29": [0.79, 7.15, 7.1], "La30": [11.17, 6.83, 11.3], "La31": [8.42, 7.64, 5.76], "La32": [1.03, 3.37, 10.28], "La33": [7.15, 10.84, 9.11], "La34": [8.69, 2.94, 4.54], "La35": [11.38, 5.59, 4.7], "La36": [5.13, 8.79, 6.54], "La37": [3.19, 6.36, 9.71], "La38": [1.31, 6.09, 0.81], "La39": [11.7, 11.97, 2.15], "La40": [7.97, 1.79, 7.76], "La41": [2.54, 10.24, 7.99], "La42": [5.28, 9.07, 2.79], "O43": [1.47, 4.91, 2.9], "O44": [10.33, 1.34, 3.71], "O45": [7.55, 0.8, 4.77], "O46": [3.27, 7.17, 1.8], "O47": [4.41, 1.22, 3.04], "O48": [1.11, 7.24, 4.57], "O49": [9.79, 9.48, 5.41], "O50": [9.73, 9.42, 0.28], "O51": [0.74, 4.85, 6.16], "O52": [6.69, 0.79, 0.65], "O53": [1.86, 7.25, 11.5], "O54": [3.02, 7.94, 7.86], "O55": [6.02, 2.31, 9.01], "O56": [9.95, 2.95, 6.5], "O57": [3.56, 10.74, 2.41], "O58": [0.97, 1.09, 1.41], "O59": [6.95, 3.37, 6.25], "O60": [11.13, 8.57, 9.47], "O61": [6.77, 7.31, 1.73], "O62": [8.06, 9.31, 7.71], "O63": [3.36, 11.28, 6.01], "O64": [6.32, 3.8, 12.03], "O65": [1.75, 2.03, 4.67], "O66": [10.68, 6.77, 1.2], "O67": [4.11, 1.57, 6.24], "O68": [8.5, 3.43, 0.53], "O69": [10.13, 4.22, 3.13], "O70": [8.18, 4.81, 8.68], "O71": [12.67, 11.51, 9.62], "O72": [6.72, 9.39, 4.86], "O73": [3.74, 2.07, 0.28], "O74": [3.93, 10.87, 11.56], "O75": [0.88, 9.51, 6.49], "O76": [3.46, 4.86, 11.63], "O77": [0.66, 9.4, 2.09], "O78": [10.22, 12.44, 6.68], "O79": [3.91, 8.33, 4.59], "O80": [7.13, 3.88, 3.13], "O81": [4.99, 10.53, 8.24], "O82": [4.28, 4.15, 2.76], "O83": [9.38, 6.87, 3.82], "O84": [7.45, 9.13, 10.51], "O85": [1.0, 11.84, 3.81], "O86": [10.2, 6.61, 6.96], "O87": [9.74, 0.25, 0.97], "O88": [6.65, 10.83, 1.75], "O89": [8.63, 6.46, 11.32], "O90": [9.62, 11.54, 9.63], "O91": [4.85, 8.98, 0.29], "O92": [0.86, 3.81, 0.19], "O93": [3.5, 4.12, 8.79], "O94": [6.42, 6.92, 7.04], "O95": [0.72, 11.12, -0.45], "O96": [9.54, 11.03, 2.99], "O97": [9.22, 2.01, 9.71], "O98": [11.63, 1.48, 11.48], "O99": [3.16, 1.04, 9.76], "O100": [0.98, 5.73, 9.03], "O101": [10.74, 4.51, 10.67], "O102": [6.94, -0.33, 7.74], "O103": [5.66, 6.17, 9.94], "O104": [4.16, 4.63, 5.79], "O105": [12.28, 2.61, 8.56], "H106": [1.68, 0.04, 8.42]}}, "gap_in_hse06_ev": 4.62, "gap_in_r2scan_ev": 3.64, "levels": [{"charges": "+1/0", "above_valence_edge_in_hse06_ev": 4.22, "below_conduction_edge_in_hse06_ev": 0.41, "above_valence_edge_in_r2scan_ev": 3.41}, {"charges": "0/−1", "above_valence_edge_in_hse06_ev": 1.96, "below_conduction_edge_in_hse06_ev": 2.67, "above_valence_edge_in_r2scan_ev": 1.13}, {"charges": "+1/−1", "above_valence_edge_in_hse06_ev": 3.09, "below_conduction_edge_in_hse06_ev": 1.54, "above_valence_edge_in_r2scan_ev": 2.27}], "vertical_levels": [{"from_charge": "0", "to_charge": "+1", "above_valence_edge_in_hse06_ev": 2.73, "below_conduction_edge_in_hse06_ev": 1.89}], "u_by_charge_in_hse06_ev": {"0": -2.26}, "states_in_hse06": [{"charge": "+1", "unpaired_electrons": 0, "carriers": "on or beside the defect", "lowest_of_the_charges_tried_at_fermi_levels": "below 3.09 eV", "formation_energy_in_hse06_ev": -3.31, "formation_energy_in_r2scan_ev": -2.48, "correction_included_in_hse06_ev": 0.09, "bonds_of_the_added_H": "O at 0.96, La at 2.67 Å", "unpaired_electrons_tried_in_either_method": [0], "starts": {"HSE06": 1, "r²SCAN": 18}, "largest_force_ev_per_angstrom": 0.018, "relaxed_positions_of_atoms_that_moved_over_0.15_angstrom": {"La4": [10.29, 9.01, 2.67], "La5": [2.38, 3.36, 6.92], "La8": [8.79, 5.92, 1.74], "La9": [10.8, 0.72, 5.61], "La14": [5.42, 11.5, 13.31], "La18": [8.11, 11.12, 5.28], "La20": [2.84, 0.0, 4.71], "La22": [5.16, 2.79, 4.64], "La24": [2.45, 2.85, 2.03], "La27": [8.26, 12.77, 2.13], "La34": [8.7, 3.11, 4.58], "La39": [11.74, 12.06, 2.01], "O44": [10.2, 1.51, 3.47], "O45": [8.25, 0.74, 5.34], "O47": [4.08, 1.19, 3.07], "O55": [5.94, 2.35, 8.84], "O56": [9.96, 2.8, 6.56], "O65": [1.34, 2.04, 4.72], "O67": [3.89, 1.55, 6.22], "O69": [9.99, 4.4, 3.08], "O73": [3.78, 2.22, 0.23], "O74": [3.97, 10.94, 11.73], "O78": [10.19, 12.27, 6.88], "O80": [7.04, 2.36, 3.21], "O82": [4.47, 4.13, 2.78], "O83": [9.4, 7.04, 3.72], "O86": [10.25, 6.51, 6.8], "O88": [6.72, 10.91, 1.96], "O96": [9.73, 11.25, 3.15], "O105": [12.29, 2.71, 8.74], "H106": [0.91, 2.9, 4.75]}}, {"charge": "0", "unpaired_electrons": 1, "carriers": "on or beside the defect", "formation_energy_in_hse06_ev": 0.91, "formation_energy_in_r2scan_ev": 0.92, "bonds_of_the_added_H": "O at 0.97 Å", "atoms_with_most_spin": [{"atom": "H106", "spin": 0.26}, {"atom": "La3", "spin": 0.13, "from_the_added_atom_angstrom": 2.9, "bonds": "O at 2.33, O at 2.34, O at 2.39, O at 2.49, O at 2.53, O at 2.72 Å"}, {"atom": "La9", "spin": 0.1, "from_the_added_atom_angstrom": 4.5, "bonds": "O at 2.33, O at 2.36, O at 2.38, O at 2.44, O at 2.47 Å"}], "other_minima": [{"uncorrected_energy_over_this_in_hse06_ev": 0.13, "unpaired_electrons": 1}], "unpaired_electrons_tried_in_either_method": [1], "starts": {"HSE06": 2, "r²SCAN": 25}, "largest_force_ev_per_angstrom": 0.019, "relaxed_positions_of_atoms_that_moved_over_0.15_angstrom": {"La19": [4.78, 0.26, 7.94], "O55": [5.97, 2.12, 9.01], "O63": [3.54, 10.92, 5.78], "O99": [3.02, 1.08, 9.7], "O105": [12.27, 2.74, 8.73], "H106": [2.38, 1.03, 8.96]}}, {"charge": "−1", "unpaired_electrons": 0, "lowest_of_the_charges_tried_at_fermi_levels": "above 3.09 eV", "formation_energy_in_hse06_ev": 2.86, "formation_energy_in_r2scan_ev": 2.06, "correction_included_in_hse06_ev": 0.05, "bonds_of_the_added_H": "La at 2.54, La at 2.62 Å", "unpaired_electrons_tried_in_either_method": [0], "starts": {"HSE06": 1, "r²SCAN": 20}, "largest_force_ev_per_angstrom": 0.046, "relaxed_positions_of_atoms_that_moved_over_0.15_angstrom": {"La41": [2.47, 10.36, 7.8], "O63": [3.47, 10.79, 5.71], "O79": [3.98, 8.16, 4.51], "O105": [12.24, 2.79, 8.72], "H106": [1.46, 0.24, 7.11]}}]}